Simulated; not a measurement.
{"formula": "Co2FeGa", "space_group": "P4/mmm", "property": "plasma frequency and Fermi velocity", "method": {"name": "r²SCAN", "program": "The DFT code and BoltzTraP2 26.3.1", "known_error": "In our tests on 28 metals, its plasma frequencies missed the measured ones by 13% in the median and were mostly too high, most of all in the magnets Fe and FeSn, at 1.7 and 2.6 times the measured."}, "notes": ["BoltzTraP2 interpolated the bands from 540 irreducible k-points. The sums over the Fermi surface are at 300 K, without spin–orbit coupling. The plasma frequency is Drude's, unscreened. All electrons are taken to have one mean free path λ, which isn't calculated. Correlations that make electrons heavier are left out.", "These are the figures of the magnetic order that is given, and can change much with that order.", "The remaining notes are on the crystal's structure and ground state.", "r²SCAN puts the magnetic metals Cr, Fe and Co too low in energy beside many of their compounds, so one that has been made can seem unstable, most of all where that element is among its competing phases.", "r²SCAN can give a metal moments that are too large, or that the real one lacks, and can choose the wrong order."], "values": {"plasma_frequency_eV": 3.98, "rms_fermi_velocity_1e5_m_per_s": 5.26, "resistivity_times_mean_free_path_1e-16_ohm_m2": 16.9, "lowest_plasma_frequency_eV": 0.89, "highest_plasma_frequency_eV": 4.83, "resistivity_times_mean_free_path_along_best_axis_1e-16_ohm_m2": 11.4, "resistivity_times_mean_free_path_along_worst_axis_1e-16_ohm_m2": 326}, "structure": {"cell": {"a": 2.889, "c": 5.583}, "sites": [["Co", "2g", 0, 0, 0.2432], ["Fe", "1c", 0.5, 0.5, 0], ["Ga", "1d", 0.5, 0.5, 0.5]], "relaxed_in": "r²SCAN", "starting_structure": "a calculated one from the Open Quantum Materials Database"}, "ground_state": {"method": "r²SCAN", "program": "dft", "energy_above_hull_meV_per_atom": 43, "magnetic_order": "antiferromagnetic"}, "notes_on_the_results": {"notes": ["The plasma frequency is 4.83 eV in the ab plane and 0.89 along c, with a root mean square of 3.98. On their own k-mesh, these sums have 0.25 states per eV and atom at the Fermi level.", "The resistivity times λ is 11.4 × 10⁻¹⁶ Ω m² in the ab plane and 326 along c, with a harmonic mean of 16.9.", "The remaining notes are on the crystal's structure and ground state.", "The crystal lies 43 meV per atom above another structure of this formula, a measured one (COD 1524168) in space group Fm-3m."]}, "run_times": {"this_property": ["r²SCAN single point with band energies, 5 runs (8 atoms, 2,312 k-points, spin-polarised): from 15 s (bands at 90 k-points) to 21 s (bands at 320 k-points) on 16 vCPUs (AMD EPYC), summing to 93 s.", "BoltzTraP2, band interpolation and Boltzmann transport, 3 runs (8 atoms, 10 bands): from 10 s (207 irreducible k-points) to 12 s (90 irreducible k-points) on 4 vCPUs (Intel Xeon), summing to 33 s.", "Together these used 27 vCPU-minutes."]}}